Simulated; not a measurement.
{"property": "formation energy and charge levels of a defect in a 2D semiconductor or insulator", "host": "monolayer ZrNCl (β)", "formula": "ZrNCl", "defect": "an adatom of F", "symbol": "F_ad", "series": ["Adatoms on monolayer ZrNCl, with what is put in changing", "Monolayers with F as an adatom, with the host changing"], "method": "Plane-wave PAW DFT in our DFT code, on a free-standing monolayer that repeats only in its plane, with no symmetry and no vibrations. r²SCAN+rVV10 made 107 rough relaxations in a cell of 72 sites at one k-point, from different sites, remade bonds, random moves and net spins, and from the lowest neutral shapes among 120 relaxations in a learned potential. The search had no starts from the learned potential PET-MAD. In 3,051 other cases its starts gave a neutral form over 0.1 eV (4% of a typical gap) below the other first starts' in 1.0%, and such a form of another defect in 2.4%. That test covered only neutral states. r²SCAN+rVV10 relaxed the lowest few at each charge in the main cell of 162 sites at Γ, and HSE06, which has no dispersion here, relaxed the lowest few of those, and each charge's shape at the next. r²SCAN+rVV10 also tried HSE06's lowest. rev-vdW-DF2 relaxed only r²SCAN+rVV10's lowest, or failing that HSE06's. Each of these three functionals has its own lattice, which is held. Forces were brought under 0.025 eV/Å. The charges from −2 to +2 were tried. The screened hybrid is a single point on HSE06's structure. It is r²SCAN with a share of exact exchange that follows the sheet's calculated screening, from 16% at short range to 100% at long range. Spin–orbit coupling is only in the values that name it, which are single points with any moment along the normal. Each listed charge's lowest state in the main cell was tested by our DFT code's search for lower electronic states. A charged cell is corrected to a lone defect by our own form of the dielectric-slab correction (after Komsa and others, Phys. Rev. X 4, 031044), with r²SCAN+rVV10's static polarisabilities and the far atoms' potentials.", "lab_check_and_known_error": "This kind missed its lab check for levels, sites and ionisation energies, and passed it for the type of doping. The levels were measured by tunnelling in Mo and W dichalcogenides on substrates, while these sheets are free, and are themselves uncertain by 0.1 to 0.35 eV. With spin–orbit shifts added, HSE06's one-electron levels missed 21 measured depths by 0.30 eV on average (14% of the gap, against a mark of 10%), mostly by being shallower, and ordered 87% of clearly different pairs rightly. Its charge transition levels missed 12 by 0.29 eV (15%), the screened hybrid's by 0.27 (14%), and both ordered only 55% rightly. HSE06 had the measured type of doping in 24 of 26 cases, and the site, shape or spin in 10 of 14, some of them measured on thicker crystals, and two hosts' ionisation energies missed by 3% on average. Before doubtful measurements were set aside those were 25 of 29, 10 of 15 and, for three hosts, 6%. No formation energy was checked against a measurement. In r²SCAN+rVV10, and mostly in Mo and W dichalcogenides, a cell about twice as large moved formation energies and levels by 0.02 eV on average (under 1% of the mean energy or gap), though a shallow carrier's can move by 0.2. In that functional VASP repeated 49 formation energies to 0.02 eV on average (0.7% of their mean size), and 99 levels to under 0.01 eV (0.3% of the gap). In 59 cases from across this kind, a search with three times the starts found an HSE06 state that was over 0.1 eV lower (4% of a typical gap) at 10 of 195 charges, by up to 0.85 eV, though at none in a Mo or W dichalcogenide.", "definitions": "A defect counts as named while its guests stay near their sites and no other atom leaves its own by most of a bond. Other defects of the same atoms, such as swaps, weren't searched in full. Charge transition levels are thermodynamic, between the lowest shapes and spins found at each charge, and include the weakly screened energy of charging a sheet in vacuum. Of the band gaps, only the screened hybrid's and G₀W₀'s have that energy too, so a level just beyond another method's edge (a negative depth) can be inside a free sheet's gap. The screened hybrid's depths can be a few tenths of an eV too large, as its gap is mostly wider than G₀W₀'s and lacks spin–orbit coupling. A substrate or a dielectric would narrow the gap, and make donors and acceptors shallower. A carrier spreads over the cell if its mean weight on the outer half of the atoms is over 60% of that on all. A charge that is only such a carrier isn't counted, and a method that doesn't hold a charge has no value for its levels. A defect that is positive at mid-gap acts as a donor, and one that is negative as an acceptor, while a neutral one may still be a deep trap. There two charges are given where a level lies within 0.1 eV, and a neutral defect's spread carrier counts as given up. The screening length is 2π times the in-plane polarisability. One-electron levels are Kohn–Sham eigenvalues above that method's valence band, aligned by the far atoms with no charge correction. They're among the ten bands on either side of the last filled one, less those that spread over the cell. Without spin or spin–orbit coupling each holds two electrons. HSE06's solid reservoirs have r²SCAN+rVV10's cells, which are scaled to its own minimum unless they hold layers, chains or molecules. In a limit that is rich in one of the host's elements, the monolayer sets the other's, and no further compound is considered. A method in which the monolayer is unstable against its elements has no such limits. Heights count from the bent sheet, and nearest atoms are in Å from the defect's middle, with z along the normal. Moments are Hirshfeld's. A small v is a vacancy.", "notes": ["In HSE06 and r²SCAN+rVV10 neutral F_ad is metastable, since the same atoms are lower as another defect, which is described at the end. No barrier between them was calculated, and no other neutral value is of that form.", "At the charge +2, r²SCAN+rVV10 didn't hold a further hole at the defect.", "At the charge -2, r²SCAN+rVV10 didn't hold a further electron at the defect."], "host_values": {"lattice_constants_Å": {"HSE06": [3.604], "r²SCAN+rVV10": [3.604], "rev-vdW-DF2": [3.609]}, "bonds_in_HSE06_Å": {"Zr–N": [2.13, 2.15], "Zr–Cl": [2.75]}, "band_gap_eV": {"HSE06": 2.89, "screened hybrid": 3.88, "r²SCAN+rVV10": 2.19, "rev-vdW-DF2": 1.91, "r²SCAN+rVV10 with spin–orbit coupling": 2.19, "G₀W₀ from r²SCAN, on HSE06's structure": 3.54}, "valence_band_from_the_vacuum_eV": {"HSE06": -7.43, "screened hybrid": -7.97, "r²SCAN+rVV10": -6.95, "rev-vdW-DF2": -6.88, "r²SCAN+rVV10 with spin–orbit coupling": -6.95}, "static_screening_length_in_r²SCAN+rVV10_Å": 63.2, "carriers_trapped_by_the_perfect_sheet": {"about": "In the same cells and methods, the sheet with no defect was searched for a pair of holes or of electrons that traps itself, from joined atoms and broken bonds, and in HSE06 for a single carrier, from a few distortions. A positive depth means that they are lower trapped than in the band, and a negative one that the state is metastable. No barrier to trapping was calculated, and none of this was checked against a measurement.", "states": [{"carriers": "two holes", "structure_in_HSE06": "Of the host's atoms, these have drawn together: N–N from 2.69 to 1.55 Å.", "transition": "(+2/0)", "above_the_valence_band_eV": {"HSE06": -0.13, "screened hybrid": 0.3, "r²SCAN+rVV10": -0.67}}]}, "formation_energy_eV_per_formula_unit": {"HSE06": -5.98, "r²SCAN+rVV10": -6.49, "rev-vdW-DF2": -5.94}}, "formation_energy_when_neutral_eV": {"caution": "Some of these results are doubtful; see the notes after them.", "from F₂ gas": {"HSE06": -0.08, "r²SCAN+rVV10": -0.42, "rev-vdW-DF2": -0.38}, "notes_on_the_results": {"caution": ["At the charge 0 the same atoms were 0.6 eV lower as another defect, in HSE06, which isn't counted."]}}, "energy_released_as_the_free_neutral_atom_joins_the_sheet_eV": {"HSE06": 0.86, "r²SCAN+rVV10": 1.28, "rev-vdW-DF2": 1.56}, "charge_with_the_Fermi_level_at_mid_gap": {"HSE06": "-1", "screened hybrid": "-1", "r²SCAN+rVV10": "-1", "rev-vdW-DF2": "-1"}, "charges_stable_within_the_gap": {"HSE06": [1, 0, -1], "screened hybrid": [1, 0, -1]}, "charge_transition_levels": [{"transition": "(+1/0)", "caution": "Some of these results are doubtful; see the notes after them.", "from_the_vacuum_eV": {"HSE06": -6.57, "screened hybrid": -6.79, "r²SCAN+rVV10": -6.76, "rev-vdW-DF2": -6.72, "r²SCAN+rVV10 with spin–orbit coupling": -6.76}, "above_the_valence_band_eV": {"HSE06": 0.86, "screened hybrid": 1.18, "r²SCAN+rVV10": 0.18, "rev-vdW-DF2": 0.16, "r²SCAN+rVV10 with spin–orbit coupling": 0.18}, "below_the_conduction_band_eV": {"HSE06": 2.03, "screened hybrid": 2.7, "r²SCAN+rVV10": 2.01, "rev-vdW-DF2": 1.76, "r²SCAN+rVV10 with spin–orbit coupling": 2.01}, "notes_on_the_results": {"caution": ["At the charge 0 the same atoms were 0.6 eV lower as another defect, in HSE06, which isn't counted."]}}, {"transition": "(0/-1)", "caution": "Some of these results are doubtful; see the notes after them.", "from_the_vacuum_eV": {"HSE06": -6.53, "screened hybrid": -6.51, "r²SCAN+rVV10": -6.42, "rev-vdW-DF2": -6.5, "r²SCAN+rVV10 with spin–orbit coupling": -6.42}, "above_the_valence_band_eV": {"HSE06": 0.9, "screened hybrid": 1.46, "r²SCAN+rVV10": 0.53, "rev-vdW-DF2": 0.37, "r²SCAN+rVV10 with spin–orbit coupling": 0.52}, "below_the_conduction_band_eV": {"HSE06": 1.99, "screened hybrid": 2.43, "r²SCAN+rVV10": 1.67, "rev-vdW-DF2": 1.54, "r²SCAN+rVV10 with spin–orbit coupling": 1.67}, "notes_on_the_results": {"caution": ["At the charge 0 the same atoms were 0.6 eV lower as another defect, in HSE06, which isn't counted."]}}], "agreement_of_the_methods": "HSE06, r²SCAN+rVV10 and rev-vdW-DF2 agree on the sign of the formation energy from the elements, and span 0.34 eV, or 81% of the largest. HSE06, screened hybrid, r²SCAN+rVV10 and rev-vdW-DF2 agree on its charge at mid-gap. From the vacuum, the 4 functionals' (+1/0) levels span 0.22 eV, or 8% of HSE06's gap. From the vacuum, the 4 functionals' (0/-1) levels span 0.11 eV, or 4% of HSE06's gap.", "states": [{"charge": 1, "method": "HSE06", "net_spin_μB": 0, "structure": "One F lies 0.83 Å beyond the sheet's outer plane of atoms, in line with a site of Zr along the normal, with 1 Zr at 1.91 Å. Of the host's atoms, these have drawn together: N–N from 2.69 to 1.54 Å. Of the host's atoms, these have drawn apart: N–Zr from 2.15 to 2.64 Å.", "Bader_charges_e": ["F -0.70"], "one_electron_levels_in_the_gap_eV": {"HSE06": [], "r²SCAN+rVV10 with spin–orbit coupling": []}, "charge_correction_eV": 0.83, "nearest_atoms": ["F 0.00 0.00 4.03", "Zr 0.00 0.10 2.11", "Cl 0.00 2.52 3.29", "Cl 2.11 -1.36 3.17", "Cl -2.11 -1.36 3.17", "N 1.74 0.96 1.11", "N -1.74 0.96 1.11", "N 0.00 -1.55 0.64", "Cl 0.00 -3.95 2.93", "Cl 3.65 2.04 3.19", "Cl -3.65 2.04 3.19"], "next_states_found": [{"higher_by_eV": {"HSE06": 1.24}, "net_spin_μB": 0, "structure": "One F lies 0.78 Å beyond the sheet's outer plane of atoms, in line with a site of Zr along the normal, with 1 Zr at 1.91 Å. Of the host's atoms, these have drawn apart: N–Zr from 2.15 to 2.87 Å."}]}, {"charge": 0, "method": "HSE06", "net_spin_μB": 1, "structure": "One F lies 0.68 Å beyond the sheet's outer plane of atoms, in line with a site of Zr along the normal, with 1 Zr at 1.92 Å. Of the host's atoms, these have drawn apart: N–Zr from 2.15 to 2.84 Å.", "largest_moments_μB": ["N 0.60", "N 0.07", "N 0.07", "N 0.07"], "Bader_charges_e": ["F -0.71"], "one_electron_levels_in_the_gap_eV": {"HSE06": ["1.66: down, empty, 69% on N, 17% on Zr, 13% on Cl"], "r²SCAN+rVV10 with spin–orbit coupling": ["0.84: empty"]}, "nearest_atoms": ["F 0.00 0.00 3.85", "Zr 0.00 0.00 1.94", "Cl 0.00 2.54 3.20", "Cl -2.20 -1.27 3.20", "Cl 2.20 -1.27 3.20", "N -1.69 0.98 0.98", "N 0.00 -1.96 0.98", "N 1.70 0.98 0.98", "Cl 0.00 -4.15 3.12", "Cl -3.59 2.08 3.12", "Cl 3.60 2.08 3.12"], "next_states_found": [{"higher_by_eV": {"HSE06": 1.61}, "net_spin_μB": 1, "structure": "One F lies 0.84 Å beyond the sheet's outer plane of atoms, in line with a site of Zr along the normal, with 1 Zr at 1.92 Å. Of the host's atoms, these have drawn together: N–N from 2.69 to 1.53 Å. Of the host's atoms, these have drawn apart: N–Zr from 2.15 to 2.64 Å."}]}, {"charge": -1, "method": "HSE06", "net_spin_μB": 0, "structure": "One F lies 0.34 Å beyond the sheet's outer plane of atoms, in line with a site of Zr along the normal, with 1 Zr at 1.92 Å.", "Bader_charges_e": ["F -0.73"], "one_electron_levels_in_the_gap_eV": {"HSE06": [], "r²SCAN+rVV10 with spin–orbit coupling": []}, "charge_correction_eV": 0.91, "nearest_atoms": ["F 0.00 0.00 3.52", "Zr 0.01 0.00 1.59", "Cl 0.01 2.62 3.24", "Cl -2.26 -1.32 3.24", "Cl 2.27 -1.31 3.23", "N -1.78 1.03 1.02", "N 1.80 1.03 1.02", "N 0.00 -2.07 1.02", "Zr -3.61 -0.03 1.38", "Zr -1.78 3.14 1.38", "Zr -1.82 -3.12 1.38", "Zr 1.79 3.14 1.38", "Zr 1.83 -3.12 1.38", "Zr 3.62 -0.02 1.38", "Cl -3.65 2.11 3.17", "Cl 3.66 2.11 3.17", "Cl 0.01 -4.22 3.17"]}], "lowest_neutral_shapes_of_the_search": [{"method": "r²SCAN+rVV10, roughly, in the small cell", "above_the_lowest_eV": 0.0, "net_spin_μB": 1, "structure": "One F lies 0.71 Å beyond the sheet's outer plane of atoms, in line with a site of Zr along the normal, with 1 Zr at 1.93 Å. Of the host's atoms, these have drawn apart: N–Zr from 2.17 to 2.86 Å."}, {"method": "r²SCAN+rVV10, roughly, in the small cell", "above_the_lowest_eV": 0.25, "net_spin_μB": 1, "structure": "One F lies 0.35 Å beyond the sheet's outer plane of atoms, in line with a site of Zr along the normal, with 1 Zr at 1.94 Å. Of the host's atoms, these have drawn apart: Cl–Zr from 2.75 to 3.24 Å."}, {"method": "r²SCAN+rVV10, roughly, in the small cell", "above_the_lowest_eV": 0.3, "net_spin_μB": 1, "structure": "One F lies 0.27 Å beyond the sheet's outer plane of atoms, leaning from its nearest atom, with 1 Zr at 2.08 Å. Of the host's atoms, these have drawn apart: Cl–Zr from 2.75 to 3.47 Å."}, {"method": "r²SCAN+rVV10, roughly, in the small cell", "above_the_lowest_eV": 0.78, "net_spin_μB": 1, "structure": "One F lies 1.91 Å beyond the sheet's outer plane of atoms, leaning from its nearest atom, with 1 Cl at 2.21 Å. No covalent bond's length joins the F to the sheet."}], "the_same_neutral_atoms_as_another_defect": {"lower_by_eV": {"HSE06": 0.63, "r²SCAN+rVV10": 0.39}, "method": "HSE06", "net_spin_μB": 1, "structure": "One Cl lies 2.56 Å beyond the sheet's outer plane of atoms, leaning from its nearest atom, with 1 Cl at 2.81 Å. One F lies 0.68 Å inwards from a site of Cl, with 3 Zr at 2.33 Å. From it, that site's other neighbours are 3 N at 2.64 Å. No covalent bond's length joins the Cl to the sheet."}, "run_times": ["r²SCAN+rVV10 single point in our DFT code (72 atoms): 18 s on 4 vCPUs (AMD EPYC).", "r²SCAN+rVV10 rough relaxations of the search, up to eight in turn, in our DFT code, 18 runs (73 atoms): 48 to 7,800 s each on 4 vCPUs (AMD EPYC 9755).", "relaxations with a learned potential, and not DFT (73 atoms): 7 s on one shared H100.", "r²SCAN+rVV10 single point in our DFT code, 5 runs (162 to 163 atoms): 46 to 223 s each on 16 vCPUs (AMD EPYC, AMD EPYC 9755, Intel Xeon 6975P-C).", "r²SCAN+rVV10 relaxation in our DFT code, 10 runs (163 atoms): 142 to 801 s each on 16 vCPUs (AMD EPYC 9755, Intel Xeon 6975P-C).", "HSE06 single point in our DFT code (162 atoms): 19 s on one H200.", "HSE06 relaxation in our DFT code, 8 runs (163 atoms): 16 to 40 s each on one H100.", "r²SCAN+rVV10 search for a lower electronic state in our DFT code, 4 runs (163 atoms): 403 to 547 s each on 16 vCPUs (AMD EPYC 9755, Intel Xeon 6975P-C).", "HSE06 search for a lower electronic state in our DFT code, 4 runs (163 atoms): 41 to 64 s each on one H100.", "screened hybrid single point in our DFT code (162 atoms): 34 s on one H200.", "screened hybrid single point with a search for a lower electronic state in our DFT code, 3 runs (163 atoms): 51 to 117 s each on one H100.", "rev-vdW-DF2 single point in our DFT code (162 atoms): 36 s on 16 vCPUs (AMD EPYC).", "rev-vdW-DF2 relaxation with a search for a lower electronic state in our DFT code, 3 runs (163 atoms): 124 to 495 s each on 16 vCPUs (AMD EPYC 9755, Intel Xeon 6975P-C).", "r²SCAN+rVV10 spin–orbit single point in our DFT code (162 atoms): 17 s on one H200.", "r²SCAN+rVV10 spin–orbit single point with a search for a lower electronic state in our DFT code, 3 runs (163 atoms): 24 to 38 s each on one H100."]}